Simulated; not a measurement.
{"formula": "TiV2Rh", "space_group": "F-43m", "property": "relaxed structure and formation energy", "method": {"name": "r²SCAN", "program": "dft", "known_error": "On magnetic metals in our tests, it missed measured formation enthalpies by 0.08 eV per atom and volumes by 2% on average. Its competing phases and elements may have used any of our builds. Put on one zero, their energies agreed within 0.13 meV per atom in nine of ten, but about one magnetic run in fifty ended in another state."}, "notes": ["A learned potential took the relaxation's first steps, and DFT finished it. No distortion of lower symmetry was looked for, except any that an order of spins or orbitals brings, so the crystal may be unstable against one.", "The hull is built from a list of measured and predicted phases of these elements, in the same method. Most of those were relaxed by a learned potential and then loosely by DFT, which in a few left the potential's cell as it was.", "In our tests the cohesive energies of 22 transition metals missed by 0.4 eV per atom on average, and a compound carries its elements' errors in proportion.", "The states at the Fermi level are averaged over about 0.1 eV.", "A label such as V1 counts that element's sites, in the structure's order.", "The formation energy is relative to ω-Ti (lower in r²SCAN than its usual form), bcc V and fcc Rh.", "Our list of phases has no other structure of this formula, so none was compared.", "r²SCAN can give a metal moments that are too large, or that the real one lacks, and can choose the wrong order."], "values": {"formation_energy_eV_per_atom": -0.381, "energy_above_hull_meV_per_atom": 67, "cohesive_energy_eV_per_atom": 5.25, "band_gap_eV": 0.0, "states_at_fermi_level_per_eV_per_atom": 0.6, "unenhanced_sommerfeld_coefficient_mJ_per_K2_per_mol_of_atoms": 1.42, "density_g_per_cm3": 7.41, "volume_Å3_per_atom": 14.15, "magnetic_order": "ferrimagnetic", "kind_of_order_is_decided_in_this_method": true, "net_moment_μB_per_formula_unit": 0.81, "dimensions_of_bonding": 3, "is_polar": false, "nearest_neighbours_Å": {"Ti–Rh": 2.64, "Ti–V": 2.64, "V–V": 2.64}, "neighbours": {"Ti": "10 V (4 at 2.64 and 6 at 3.05 Å) and 4 Rh at 2.64 Å", "V1": "4 V at 2.64 Å, 4 Rh at 2.64 Å and 6 Ti at 3.05 Å", "V2": "4 Ti at 2.64 Å, 4 V at 2.64 Å and 6 Rh at 3.05 Å", "Rh": "4 Ti at 2.64 Å and 10 V (4 at 2.64 and 6 at 3.05 Å)"}, "lowest_mixture_of_other_formulas": [{"formula": "V7Rh", "space_group": "I4/mmm", "share_of_atoms": 0.5, "formation_energy_eV_per_atom": -0.214, "structure_is_from": "Alexandria"}, {"formula": "Ti4VRh3", "space_group": "I4/mmm", "share_of_atoms": 0.5, "formation_energy_eV_per_atom": -0.683, "structure_is_by_analogy": true}], "energy_above_that_mixture_meV_per_atom": 67}, "structure": {"cell": {"a": 6.095}, "sites": [["Ti", "4a", 0, 0, 0], ["V", "4b", 0.5, 0.5, 0.5], ["V", "4c", 0.25, 0.25, 0.25], ["Rh", "4d", 0.75, 0.75, 0.75]], "relaxed_in": "r²SCAN", "before_relaxation": {"source": "a calculated one from the Open Quantum Materials Database", "space_group": "F-43m", "cell": {"a": 6.057}, "sites": [["Ti", "4a", 0, 0, 0], ["V", "4b", 0.5, 0.5, 0.5], ["V", "4c", 0.25, 0.25, 0.25], ["Rh", "4d", 0.75, 0.75, 0.75]]}}, "run_times": {"relaxation_and_ground_state": ["The learned potential PET-OMat, first guess at the structure, which DFT may not use (4 atoms): 8 s on 4 vCPUs (Intel Xeon).", "r²SCAN single point (4 atoms, 6×6×6 k-mesh, spin-polarised): 12 s on 4 vCPUs (Intel Xeon).", "r²SCAN relaxation (4 atoms, 9×9×9 k-mesh, spin-polarised, 5 steps): 13 s on 4 vCPUs (Intel Xeon).", "r²SCAN relaxation, 2 runs (spin-polarised): 12 s (8 atoms, 392 k-points, 6 steps) and 13 s (4 atoms, 16×16×16 k-mesh, 5 steps) on 16 vCPUs (AMD EPYC).", "r²SCAN single point, 7 runs (light settings): from 5 s (4 atoms, 9×9×9 k-mesh) to 45 s (8 atoms, 512 k-points, spin-polarised) on 4 vCPUs, summing to 2.0 min.", "r²SCAN single point, 3 runs (spin-polarised): from 13 s (8 atoms, 864 k-points) to 18 s (16 atoms, 256 k-points, light settings) on 16 vCPUs (AMD EPYC), summing to 47 s.", "r²SCAN single point with band energies (4 atoms, 16×16×16 k-mesh, bands at 132 k-points, spin-polarised): 28 s on 4 vCPUs (AMD EPYC).", "Together these used 31 vCPU-minutes."]}}